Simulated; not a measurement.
{"formula": "Cu2MgV2O8", "space_group": "P2_1/c", "property": "relaxed structure and formation energy", "method": {"name": "r²SCAN", "program": "dft", "known_error": "On oxides and halides in our tests, it missed measured formation enthalpies by 0.07 eV per atom and volumes by 1% on average. Its competing phases and elements may have used any of our builds. Put on one zero, their energies agreed within 0.13 meV per atom in nine of ten, but about one magnetic run in fifty ended in another state."}, "notes": ["A learned potential took the relaxation's first steps, and DFT finished it. No distortion of lower symmetry was looked for, except any that an order of spins or orbitals brings, so the crystal may be unstable against one.", "The hull is built from a list of measured and predicted phases of these elements, in the same method. Most of those were relaxed by a learned potential and then loosely by DFT, which in a few left the potential's cell as it was.", "In our tests the cohesive energies of 22 transition metals missed by 0.4 eV per atom on average, and a compound carries its elements' errors in proportion.", "A label such as Cu1 counts that element's sites, in the structure's order.", "The formation energy is relative to fcc Cu, hcp Mg, bcc V and O₂ molecules.", "Its gap is called direct or indirect in the zone of the magnetic cell, which is twice as large as the crystal's primitive cell and folds its bands.", "r²SCAN can choose the wrong magnetic order, or give one to a crystal that really has none."], "caution": "Some of these results are doubtful; see the notes after them.", "structure": {"cell": {"a": 6.433, "b": 8.231, "c": 11.61, "beta": 90.19}, "sites": [["Cu", "4e", 0.1234, 0.0573, 0.3733], ["Cu", "4e", 0.2636, 0.686, 0.3729], ["Mg", "4e", 0.3874, 0.1622, 0.9506], ["V", "4e", 0.1085, 0.5862, 0.633], ["V", "4e", 0.396, 0.0392, 0.6543], ["O", "4e", 0.0081, 0.0991, 0.1404], ["O", "4e", 0.0787, 0.2171, 0.915], ["O", "4e", 0.1623, 0.5121, 0.0972], ["O", "4e", 0.1862, 0.6316, 0.774], ["O", "4e", 0.3095, 0.5757, 0.5295], ["O", "4e", 0.3767, 0.0382, 0.7986], ["O", "4e", 0.4166, 0.1051, 0.3844], ["O", "4e", 0.4629, 0.2324, 0.6057]], "relaxed_in": "r²SCAN", "before_relaxation": {"source": "a measured one from the Crystallography Open Database", "space_group": "P2_1/c", "cell": {"a": 6.453, "b": 8.342, "c": 11.517, "beta": 90.44}, "sites": [["Cu", "4e", 0.1239, 0.0553, 0.378], ["Cu", "4e", 0.2624, 0.6862, 0.3745], ["Mg", "4e", 0.3928, 0.1628, 0.9481], ["V", "4e", 0.1068, 0.5882, 0.6341], ["V", "4e", 0.3953, 0.0409, 0.6515], ["O", "4e", 0.0109, 0.0962, 0.1431], ["O", "4e", 0.0798, 0.2162, 0.915], ["O", "4e", 0.1635, 0.5119, 0.0916], ["O", "4e", 0.1824, 0.6346, 0.7766], ["O", "4e", 0.3104, 0.5784, 0.531], ["O", "4e", 0.3718, 0.0398, 0.7966], ["O", "4e", 0.4176, 0.1039, 0.382], ["O", "4e", 0.4605, 0.2337, 0.6053]]}}, "values": {"formation_energy_eV_per_atom": -2.092, "energy_above_hull_meV_per_atom": 2, "cohesive_energy_eV_per_atom": 5.29, "band_gap_eV": 1.24, "gap_is_direct": false, "least_direct_gap_eV": 1.26, "density_g_per_cm3": 4.12, "volume_Å3_per_atom": 11.82, "magnetic_order": "antiferromagnetic", "kind_of_order_is_decided_in_this_method": true, "net_moment_μB_per_formula_unit": 0.0, "dimensions_of_bonding": 3, "is_polar": false, "nearest_neighbours_Å": {"V–O": 1.66, "Cu–O": 1.89, "Mg–O": 2.04}, "neighbours": {"Cu1": "5 O (4 at 1.91 to 1.98 and 1 at 2.67 Å) [1 more O at 2.82 Å]", "Cu2": "5 O at 1.89 to 2.16 Å", "Mg": "6 O at 2.04 to 2.22 Å [MgO₆ octahedron, angles 79 to 108°]", "V1 and V2": "4 O at 1.66 to 1.77 Å [VO₄ tetrahedron, angles 105 to 116°]", "O1": "1 V at 1.66 Å and 1 Cu at 1.89 Å (V–O–Cu 135°)", "O2 and O6": "1 V at 1.68 to 1.71 Å, 1 Cu at 1.94 to 2.16 Å and 1 Mg at 2.04 to 2.08 Å", "O3": "1 V at 1.69 Å and 2 Cu at 1.91 and 2.67 Å", "O4": "1 V at 1.75 Å and 2 Cu at 1.95 and 1.98 Å", "O5": "1 V at 1.77 Å, 1 Cu at 2.05 Å and 2 Mg at 2.09 and 2.22 Å", "O7 and O8": "1 V at 1.74 to 1.75 Å, 1 Cu at 1.90 to 1.93 Å and 1 Mg at 2.06 to 2.07 Å"}, "shortest_distances_of_other_pairs_Å": {"Cu–Mg": 3.0, "Cu–V": 3.03, "Cu–Cu": 3.19, "Mg–Mg": 3.25, "Mg–V": 3.39, "V–V": 3.67}, "lowest_mixture_of_other_formulas": [{"formula": "Cu2V2O7", "space_group": "C2/c", "share_of_atoms": 0.423, "formation_energy_eV_per_atom": -1.888, "structure_is_from": "the Materials Project"}, {"formula": "Mg2V2O7", "space_group": "P2_1/c", "share_of_atoms": 0.423, "formation_energy_eV_per_atom": -2.782, "structure_is_from": "the Materials Project"}, {"formula": "CuO", "space_group": "C2/c", "share_of_atoms": 0.154, "formation_energy_eV_per_atom": -0.771, "structure_is_from": "the Materials Project"}], "energy_above_that_mixture_meV_per_atom": 2}, "measured": ["Measured at an unlisted temperature: a = 6.453 Å, b = 8.342 Å, c = 11.517 Å and β = 90.44° (Zeitschrift für Naturforschung B 51, 817, 1996; COD 2002785). The relaxed volume is 0.8% smaller. In the measured cell, the relaxed fractional coordinates put every atom within 0.07 Å of its measured place.", "Measured: volume 11.92 Å³/atom (diffraction)."], "notes_on_the_results": {"notes": ["Through its 5 O, Cu1 shares edges with 1 Cu and 1 Mg, and corners with 1 Cu (Cu–O–Cu 108°) and 5 V. Through its 5 O, Cu2 shares edges with 2 Mg, and corners with 1 Cu (Cu–O–Cu 108°) and 5 V. Through its 6 O, Mg shares edges with 3 Cu and 1 Mg, and corners with 6 V. Through its 4 O, each V shares corners with 5 Cu and 3 Mg.", "Learned potentials relaxed some other structures of this formula and put them higher, and DFT didn't calculate them, so one may still be lower. The nearest are in space groups C2/m and Imm2, and are estimated to lie about 55 and 125 meV per atom higher.", "The relaxed crystal is itself among the listed phases, one from the Materials Project, and the Materials Project or the COD lists a sample in its space group.", "Without a U, the gap in r²SCAN of a compound with moments on an open d shell can be several times too narrow."]}, "run_times": {"relaxation_and_ground_state": ["The learned potential PET-OMat, first guess at the structure, which DFT may not use (52 atoms): 21 s on 4 vCPUs (AMD EPYC).", "r²SCAN single point, 60 runs: from 12 s (52 atoms, 18 k-points, light settings) to 2.4 min (52 atoms, 72 k-points, spin-polarised) on 16 vCPUs (AMD EPYC), summing to 39 min.", "r²SCAN relaxation (52 atoms, 36 k-points, spin-polarised, 6 steps): 78 s on 16 vCPUs (AMD EPYC).", "r²SCAN single point with band energies, 3 runs (104 atoms, 36 k-points, spin-polarised): from 3.0 min (bands at 35 k-points) to 4.8 min (bands at 53 k-points) on 16 vCPUs (AMD EPYC), summing to 11 min.", "Together these used 14 vCPU-hours."]}}